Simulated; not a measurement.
{"formula": "ZnF2", "space_group": "P4_2/mnm", "property": "the electronic and static permittivities, Born charges and optical vibrations at Γ", "method": {"name": "the dielectric response, starting from the crystal as relaxed in HSE06", "program": "our DFT code", "run_in": "HSE06", "as_run": ["Our DFT code calculated the response to a field and the vibrations at Γ by perturbation theory in HSE06, for the relaxed crystal."], "by_quantity": ["birefringence: HSE06, of the electrons alone, at long wavelengths; in size", "refractive index: HSE06, of the electrons alone, at long wavelengths"], "in_general": "Perturbation theory gives the electronic permittivity and, except in most magnets, the Born charges. Where it can't take the ground state's functional, another stands in. Harmonic vibrations give the ions' part. Against measurements, r²SCAN's electronic permittivity was typically 5% off (HSE06's 2%), at worst 31% high or 66% low, and the top frequency 3%. Across 120 crystals, r²SCAN's static permittivity was typically 4% off below 20, and 21% above. Our DFT code gives the electrons' response and force constants. A repeat uses VASP. Our own scripts take slopes where runs give only forces or Berry phases, impose symmetry and sum rules, find the modes, and apply Gonze and Lee's formulas."}, "notes": ["Our DFT code calculated the response to a field and the vibrations at Γ by perturbation theory in HSE06, for the relaxed crystal."], "structure": {"cell": {"a": 4.74, "c": 3.143}, "sites": [["Zn", "2a", 0, 0, 0], ["F", "4f", 0.3041, 0.3041, 0]], "relaxed_in": "HSE06", "starting_structure": "a measured one from the Crystallography Open Database"}, "values": {"electronic_permittivity": 2.3, "static_permittivity": 7.7, "refractive_index": 1.515, "birefringence": 0.032, "lowest_optical_vibration_at_Γ_in_cm⁻¹": 76, "highest_vibration_at_Γ_without_the_longitudinal_shift_in_cm⁻¹": 511, "highest_vibration_at_Γ_with_the_longitudinal_shift_in_cm⁻¹": 511}, "notes_on_the_results": {"notes": ["Electronic permittivity ε∞, with the ions held: 2.26 in the plane of a and b and 2.36 along c, with a mean of 2.30. Well below the gap and above the vibrations, the mean gives a refractive index of 1.515, and the birefringence is 0.032, with the higher index for a field along c.", "Born charges in e, as means over directions: Zn +2.31, F −1.15 (principal values −1.52, −1.21 and −0.72).", "Static permittivity, with the ions free and the cell held: 8.30 in the plane of a and b and 6.54 along c, with a mean of 7.71. Of the 5.41 that the ions add to the mean, 3.02 comes from the vibration at 172 cm⁻¹ (kinetic energy 72% F and 28% Zn), 1.39 from that at 286 cm⁻¹ (63% F and 37% Zn) and 0.84 from that at 367 cm⁻¹ (89% F and 11% Zn). The polar vibrations' mean frequency, weighted by what each adds and taken over inverse squares, is 205 cm⁻¹.", "Optical vibrations at Γ, without the longitudinal shift, in cm⁻¹: 76, 121, 172* (×2), 239 (×2), 239* (×2), 257, 286*, 330, 348, 367* (×2), 511. Those marked * are infrared-active. The lowest one's kinetic energy is 100% F, and the highest one's 100% F. With the field that a long polar wave brings, the polar vibrations reach 493 cm⁻¹ at most, so the highest frequency is still the 511 of one that isn't polar."]}, "run_times": {"this_calculation": ["Our DFT code, HSE06 DFPT Γ-point phonons with their ground state (6 atoms, 128 k-points): 2.2 min on 16 vCPUs (AMD EPYC).", "Our DFT code, HSE06 single point (6 atoms, 45 k-points): 14 s on 16 vCPUs (AMD EPYC).", "Our DFT code, HSE06 DFPT permittivity and Born charges with their ground state (6 atoms, 45 k-points, 96-point k-mesh for the field's response in a reduced basis, 36-point k-mesh for the exact exchange in that response): 1.7 min on 16 vCPUs (Intel Xeon).", "Together these used 67 vCPU-minutes."]}}